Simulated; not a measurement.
{"formula": "Rb2NpPu2Se6", "space_group": "C2/m", "property": "a calculation that gave no result", "of": {"calculation": "an absorption spectrum", "settings": {"gap": "HSE06", "wavelength": 589, "thickness": 500}}, "method": {"name": "an absorption spectrum, for the crystal as relaxed in r²SCAN+rVV10", "program": "dft"}, "notes": ["The remaining notes are on the crystal's structure and ground state.", "A partly filled 5f shell has several states in r²SCAN, and a calculation can end in one that is up to 0.1 eV per atom above the lowest, with another gap and another ranking of the magnetic orders.", "The ground state's moments on neptunium and plutonium are the spins alone, without the orbital moments that spin–orbit coupling brings. The real moments on neptunium and plutonium, and their order, may be quite different, or they may vanish.", "The ground state's two gaps alone don't show whether spin–orbit coupling has inverted the bands.", "With moments on an open 5f shell, the gap in r²SCAN+rVV10 was typically one to two thirds of HSE06's in our tests, both without spin–orbit coupling, which may narrow them.", "With spin–orbit coupling a gap in r²SCAN+rVV10 is usually too narrow, unless the bands are inverted, so it needn't be nearer the real one than the gap without.", "r²SCAN+rVV10 can choose the wrong magnetic order, or give one to a crystal that really has none."], "structure": {"cell": {"a": 7.385, "b": 12.651, "c": 8.357, "beta": 107.25}, "sites": [["Rb", "4g", 0, 0.1691, 0], ["Np", "2c", 0, 0, 0.5], ["Pu", "4h", 0, 0.3336, 0.5], ["Se", "4i", 0.2582, 0, 0.3067], ["Se", "8j", 0.2284, 0.1631, 0.6942]], "relaxed_in": "r²SCAN+rVV10", "starting_structure": "a calculated one from the Alexandria database"}, "ground_state": {"method": "r²SCAN+rVV10", "program": "dft", "energy_above_hull_meV_per_atom": 9, "magnetic_order": "ferromagnetic"}, "notes_on_the_results": {"notes": ["The electrons settled in another state when the spectrum was calculated."]}, "run_times": {"this_calculation": ["r²SCAN+rVV10 single point with independent-particle optics, with its SCF unconverged, 2 runs (11 atoms, 144 k-points, 101 empty bands, spin-polarised): 5.1 to 5.8 min each on 16 vCPUs.", "r²SCAN+rVV10 single point with independent-particle optics (11 atoms, 144 k-points, 101 empty bands, k·p interpolation between the k-points, spin-polarised): 22 min on 32 vCPUs (Intel Xeon).", "Together these used 15 vCPU-hours."]}}